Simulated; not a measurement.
{"formula": "AgGaTeS", "space_group": "Cc", "property": "surface energy and band edges", "of": {"face": "(2 0 -1)", "terminations": ["GaTe, with S at 0.22 Å beneath it as cut", "Ag, with S at 0.09 Å beneath it as cut"]}, "method": {"name": "r²SCAN+rVV10 on a slab", "program": "dft"}, "notes": ["The cut breaks 2.1 Ag–S (2.54 Å), 2.1 Ag–Te (2.78 Å), 2.1 Ga–S (2.30 Å) and 2.1 Ga–Te (2.61 Å) bonds per nm², for the two new faces together.", "The slab's two sides differ, so its energy and stress are their means, and any pair of numbers is in the order of the terminations.", "The slab is bare and stoichiometric. A learned potential (PET-OMat) chose its cut.", "The values leave out spin–orbit coupling.", "The remaining notes are on the crystal's structure and ground state.", "r²SCAN+rVV10 puts Cu's and Ag's filled d levels too high, so such a compound's gap is typically 0.6 to 1.1 eV too narrow, and can close."], "caution": "Some of these results are doubtful; see the notes after them.", "values": {"mean_surface_energy_J_per_m2": null, "ionisation_energy_eV": null, "electron_affinity_eV": null}, "structure": {"cell": {"a": 8.519, "b": 8.545, "c": 6.87, "beta": 125.84}, "sites": [["Ag", "4a", 0, 0.152, 0], ["Ga", "4a", 0.0377, 0.3894, 0.5004], ["Te", "4a", 0.1611, 0.1314, 0.7473], ["S", "4a", 0.1377, 0.3969, 0.253]], "relaxed_in": "r²SCAN+rVV10", "starting_structure": "a calculated one, made by putting other elements into a structure from the Materials Project or the Crystallography Open Database and relaxing it with the learned potential PET-OMat", "slab": {"atoms": 40, "thickness_A": 21.3, "surface_cell": {"a": 7.02, "b": 7.02, "gamma": 105.1}}}, "ground_state": {"method": "r²SCAN+rVV10", "program": "dft", "energy_above_hull_meV_per_atom": 27, "magnetic_order": "none"}, "notes_on_the_results": {"notes": ["As cut, the slab has an electric field inside, from a polar cut or from charge that passes between its sides, and it wasn't relaxed. Another termination of this face needn't have one. Such a field tilts a slab's levels, and makes its energy depend on its thickness. So its figures are unreliable, and none is given as a value."], "on_the_method": {"known_error": "None applies, since it gives no value."}}, "run_times": {"this_property": ["The learned potential PET-OMat, first guess at the structure, which DFT may not use (8 atoms): 8 s on 4 vCPUs (Intel Xeon).", "The learned potential PET-OMat, screening and relaxations of candidate slabs, 5 runs (at most 128 atoms): from 42 s (1 face) to 3.9 min (13 faces) on 16 vCPUs (Intel Xeon), summing to 7.8 min.", "r²SCAN+rVV10 relaxation in a fixed cell, 6 runs (cell with vacuum): from 28 s (24 atoms, 9 k-points, 5 steps) to 69 s (64 atoms, 3 k-points, 6 steps) on 16 vCPUs (AMD EPYC), summing to 4.5 min.", "r²SCAN+rVV10 single point, 9 runs: from 13 s (8 atoms, 54 k-points) to 72 s (24 atoms, 9 k-points, cell with vacuum) on 4 vCPUs (AMD EPYC), summing to 4.9 min.", "r²SCAN+rVV10 single point, 11 runs (cell with vacuum): from 16 s (40 atoms, 2 k-points) to 69 s (64 atoms, 8 k-points) on 16 vCPUs (AMD EPYC), summing to 6.1 min.", "r²SCAN+rVV10 single point with band energies, 3 runs (cell with vacuum): from 61 s (40 atoms, 9 k-points, bands at 20 k-points) to 3.0 min (64 atoms, 8 k-points, bands at 17 k-points) on 16 vCPUs (AMD EPYC), summing to 5.0 min.", "r²SCAN+rVV10 single point with band energies, 2 runs (8 atoms, bands at 1 k-point): 11 s (36 k-points) and 17 s (75 k-points) on 4 vCPUs (AMD EPYC).", "HSE06 single point with band energies (8 atoms, 75 k-points, bands at 4 k-points): 43 s on 16 vCPUs (AMD EPYC).", "HSE06 single point, 3 runs (cell with vacuum): from 5.3 min (24 atoms, 4 k-points) to 6.5 min (40 atoms, 2 k-points) on 16 vCPUs (AMD EPYC), summing to 17 min.", "Together these used 11 vCPU-hours.", "These runs were for 8 cuts of its faces together."]}}